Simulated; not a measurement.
{"formula": "YAuS2", "space_group": "R-3m", "property": "point defect", "of": {"defect": "Cr on Y's site"}, "method": {"name": "r²SCAN+rVV10 supercell at one k-point, searched from several starting structures in PBEsol, corrected for its size, and set against HSE06's band edges", "program": "VASP 6.6.1, with our DFT code for the band edges and the permittivity, and pydefect 0.10.1 for the correction", "known_error": "Twenty-nine levels of Ti to Cu, nearly all in tetrahedral semiconductors, were 0.2 eV from measured ones on average, but both in gaps of over 3.5 eV were 0.8 too high; formation energies were 0.5 eV off for Schottky and Frenkel pairs, nearly all in halides, and a like calculation of neutral oxygen vacancies was 0.8 eV off."}, "notes": ["Charges from +3 to −3 were calculated, in a supercell of 48 atoms whose images lie 11.2 Å apart. There, at one mean-value k-point, away from Γ, VASP relaxed 45 defect structures with PBEsol, and then, with r²SCAN+rVV10, the best at each charge that the defect held. A relaxation stops, often at its first step in the second functional, once it is predicted to gain under 4 meV more in the first or 8 meV in the second, and that gain is counted. One that runs out of steps may have up to 50 meV left. The size correction (after Kumagai and Oba) uses a static permittivity of 9.0 to 10.0 by axis.", "The remaining notes are on the crystal's structure and ground state.", "The gap in r²SCAN+rVV10 is typically 20 to 30% too narrow, by our tests.", "With spin–orbit coupling a gap in r²SCAN+rVV10 is usually too narrow, so it needn't be nearer the real one than the gap without."], "caution": "Some of these results are doubtful; see the notes after them.", "values": {"host_band_gap_eV": 2.76, "stable_charges": [0, -1], "transition_levels": [{"charges": "0/-1", "above_valence_band_eV": 2.28, "below_conduction_band_eV": 0.48}], "formation_energy_with_fermi_level_at_valence_band_top_eV": {"0": 0.5, "-1": 2.78, "-2": 6.07}, "formation_energy_with_fermi_level_in_mid_gap_eV": 0.5, "growth_for_these_energies": {"favours_the_defect": "most", "chemical_potentials_from_elements_at_0_K_eV": {"Cr": -2.61, "Y": -5.8}, "in_equilibrium_with": ["the phases into which the crystal would decompose, in its place", "elemental Au", "solid AuS from our own calculations", "solid Y₂S₃ from the Materials Project", "solid AuCrS₂"]}, "unpaired_electrons": {"0": 3, "-1": 4}, "capture_of_a_carrier": {"charge_before": -1, "captures": "hole", "zero_phonon_line_eV": 2.28, "relaxation_energy_eV": 0.54, "mean_phonon_energy_meV": 21, "huang_rhys_factor": 25.3, "classical_barrier_to_nonradiative_capture_eV": 1.41, "emission_peak_if_radiative_eV": 1.74, "emission_width_at_300_K_eV": 0.4}}, "structure": {"cell": {"a": 4.06, "c": 22.081}, "sites": [["Y", "3a", 0, 0, 0], ["Au", "3b", 0, 0, 0.5], ["S", "6c", 0, 0, 0.3968]], "relaxed_in": "r²SCAN+rVV10", "starting_structure": "a calculated one from the Alexandria database"}, "ground_state": {"method": "r²SCAN+rVV10", "program": "our DFT code", "energy_above_hull_meV_per_atom": 78, "magnetic_order": "none"}, "notes_on_the_results": {"notes": ["Aligned by the mean electrostatic potential, HSE06's valence-band top lies 0.41 eV below r²SCAN+rVV10's, and its conduction-band bottom 0.28 eV above r²SCAN+rVV10's, whose gap is 2.06 eV with the supercell's settings. These values leave out spin–orbit coupling, which narrows the ground state's gap by 0.18 eV. Unless it is said below, a deep level stays put while those edges move, so its depth changes by that edge's shift.", "At a charge of 0, with three unpaired electrons and 93% of the atoms' spin on one Cr, it has 6 S at 2.48 Å, where Y had 6 S at 2.73 Å. At a charge of −1, with four unpaired electrons and 95% of the atoms' spin on one Cr, it has 6 S at 2.49 to 2.67 Å, where Y had 6 S at 2.73 Å.", "These energies put the crystal 78 meV per atom above its competing phases of other formulas, so it is taken as level with them, which narrows the chemical potentials' range or fixes them.", "At a charge of −1 the defect can capture a hole from the valence-band top, which frees 2.28 eV. The atoms then move, by 8.2 amu^½ Å in mass-weighted distance, and give 0.54 eV to phonons, so the emission peaks at 1.74 eV. Of that relaxation, 0.13 eV is the correction for the cell's size, mostly for the ions' polarisation beyond it. The motion and its forces are only those within the cell. By the forces that set off that motion, the phonons' mean energy is 21 meV, and so the Huang–Rhys factor is 25. That makes the band 0.25 eV wide at half its height in the cold, and 0.40 eV at 300 K. The two states' parabolas cross 1.4 eV up, which is the classical barrier to capture without light. Any error in HSE06's gap passes into these energies. Stiff modes rule the phonons' mean energy, so the Huang–Rhys factor is a lower bound. This isn't the light of a transition within Cr's own d or f shells, which wasn't calculated. In our tests in GaN, this method's emission peaks were 0.15 to 0.9 eV too low.", "At a charge of +1 and −1 at least one starting structure didn't settle, or rearranged the whole cell, and is left out. Where Cr has a partly filled d or f shell, its levels are less sure, since r²SCAN misplaces such a shell.", "With the Fermi level at the valence-band top, the formation energy is 2.96 eV at a charge of +3 and 9.89 eV at −3. By these runs those charges are never stable, and in a larger cell the defect may not keep them.", "No growth is in equilibrium with so unstable a crystal. Its own atoms' chemical potentials are on average 0.08 eV higher than those that are used, and one element's may be many times that, which would shift the formation energies, but not the levels.", "At a charge of −2, where it isn't stable, the last carriers may be the band's own, which only so small a cell holds near the defect. Only the nearest neighbours are listed, so longer bonds may be left out. HSE06 often makes so wide a gap too narrow, by a few tenths of an eV or, in the widest, by over 2 eV, so levels may lie further from one edge or both than is given, and one just inside the true gap may be missed. The edges' error also passes into the formation energies of charged states, and of those with a shallow or localised carrier.", "The remaining notes are on the crystal's structure and ground state.", "Another structure of this formula, one built by analogy with a form of YCuS₂, in space group Pnma, lies 37 meV per atom below the crystal."]}, "run_times": {"this_property": ["Our DFT code, r²SCAN single point, 2 runs (4 atoms): 4 s (100 k-points) and 7 s (400 k-points) on 4 vCPUs (AMD EPYC).", "Our DFT code, r²SCAN single point with band energies, 4 runs (4 atoms): from 5 s (100 k-points, bands at 18 k-points) to 7 s (196 k-points, bands at 4 k-points) on 4 vCPUs, summing to 24 s.", "Our DFT code, HSE06 single point with band energies (4 atoms, 100 k-points, bands at 4 k-points): 24 s on 16 vCPUs (Intel Xeon).", "Our DFT code, r²SCAN DFPT Γ-point phonons, permittivity and Born charges with their ground state (4 atoms, 196 k-points, further k-points of its own for the field's response): 47 s on 4 vCPUs (Intel Xeon).", "pydefect, finite-size charge corrections, 45 runs: 2 to 3 s each on 4 vCPUs, summing to 1.7 min.", "Its runs, timed or not, include those on the perfect crystal, and any on an element, but not those behind its hull of competing phases."]}}